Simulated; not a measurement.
{"formula": "Tl3Pu2ZrTe6", "space_group": "C2/m", "property": "electric field gradients and quadrupole couplings", "method": {"name": "r²SCAN+rVV10", "program": "dft", "known_error": "In our tests on 74 crystals, none a known magnet or with a U, 83 quadrupole couplings lay typically 10% from the measured ones, but small ones can be far off, and in four salts with nearly degenerate d orbitals Fe's Mössbauer splittings were mostly 1.6 to 3 times too large."}, "notes": ["The gradients are for atoms at rest. Vzz is the tensor's principal value of largest size. A coupling is the size of eQVzz/h, for the isotope's tabulated quadrupole moment Q (Stone, IAEA, INDC(NDS)-0833, 2021). A site's number counts its element's sites in the structure's order.", "Spin–orbit coupling is left out, which can move the gradients at and beside Tl, Pu and Te. In our tests it moved some heavy elements' by next to nothing, and Bi's in Bi₂Se₃ by over half.", "We haven't compared a gradient at Tl1 and Tl2 with measurement, so the known error doesn't cover it.", "The remaining notes are on the crystal's structure and ground state.", "A partly filled 5f shell has several states in r²SCAN, and a calculation can end in one that is up to 0.1 eV per atom above the lowest, with another gap and another ranking of the magnetic orders. In our tests, r²SCAN's volumes for metals with moments on plutonium ran from 6% too small to 10% too large.", "The ground state's moments on plutonium are the spins alone, without the orbital moments that spin–orbit coupling brings. The real moments on plutonium, and their order, may be quite different, and in many such metals they vanish.", "r²SCAN+rVV10 can choose the wrong magnetic order, or give one to a crystal that really has none."], "caution": "The crystal's structure or ground state is in some doubt; see the notes after the results.", "structure": {"cell": {"a": 7.592, "b": 13.257, "c": 8.478, "beta": 107.7}, "sites": [["Tl", "2a", 0, 0, 0], ["Tl", "4g", 0, 0.3268, 0], ["Pu", "4h", 0, 0.1642, 0.5], ["Zr", "2d", 0, 0.5, 0.5], ["Te", "4i", 0.26, 0, 0.722], ["Te", "8j", 0.2279, 0.343, 0.714]], "relaxed_in": "r²SCAN+rVV10", "starting_structure": "a calculated one from the Alexandria database"}, "values": {"sites": {"Tl1": {"Vzz_1e21_V_per_m2": 7.6, "asymmetry": 0.58}, "Tl2": {"Vzz_1e21_V_per_m2": -4.91, "asymmetry": 0.08}, "Pu": {"Vzz_1e21_V_per_m2": null}, "Zr": {"Vzz_1e21_V_per_m2": -2.77, "asymmetry": 0.49, "Vzz_axis": "at 77° to its shortest bond (to Te)", "isotope": "91Zr", "quadrupole_coupling_size_MHz": 11.8, "highest_NQR_line_MHz": 3.39}, "Te1": {"Vzz_1e21_V_per_m2": 7.13, "asymmetry": 0.69}, "Te2": {"Vzz_1e21_V_per_m2": 6.08, "asymmetry": 0.66}}}, "ground_state": {"method": "r²SCAN+rVV10", "program": "dft", "energy_above_hull_meV_per_atom": 12, "magnetic_order": "ferromagnetic", "kind_of_order_is_decided_in_this_method": false}, "notes_on_the_results": {"notes": ["In 10²¹ V/m², Vzz comes out as +12.9 (asymmetry 0.66) at Pu. That isn't given as a value, since the f shell may be partly filled, and this calculation can't be relied on for which of its orbitals are filled.", "The gradients are those of the magnetic state, whose order, uneven filling of the orbitals or slight distortion can give a site a gradient or an asymmetry that the structure's symmetry forbids. Where it makes a site's atoms differ, the largest is given. Vzz runs from +5.70 to +6.08 at Te2. An NQR line leaves out the hyperfine field of that order, which would split it.", "The remaining notes are on the crystal's structure and ground state.", "The magnetic order is undecided, since an order that lay near or below parallel spins in rougher runs has no final run on this structure.", "A distortion to a lower symmetry strains the crystal by up to 1.1% and shifts atoms by up to 0.02 Å, which is averaged out in the structure that is given.", "In r²SCAN+rVV10, a gap as narrow as this crystal's is often half the real one, or less."]}, "run_times": {"this_property": ["r²SCAN+rVV10 single point with electric field gradients, with its SCF unconverged (24 atoms, 240 k-points, spin-polarised): 14 min on 32 vCPUs (AMD EPYC).", "r²SCAN+rVV10 single point with electric field gradients, with its SCF unconverged (24 atoms, 120 k-points, spin-polarised): 29 min on 16 vCPUs (Intel Xeon).", "r²SCAN+rVV10 single point with electric field gradients, 2 runs (24 atoms, spin-polarised): 17 min (240 k-points) and 27 min (120 k-points) on 32 vCPUs.", "Together these used 39 vCPU-hours."]}}